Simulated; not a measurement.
{"series": "Permittivity and gap: perovskite LaScO₃, as a (110) film under biaxial strain", "what_changes": "the strain", "about": "These values are gathered from the members' own records, and the series may have further members that aren't given here. A pair of members is compared in the methods that have both. The methods disagree on it if two put it in opposite orders, each by more than any stated margin, and it's otherwise too close to tell if one is within that margin. Signs are counted likewise. A percentage is null where the mean size is within the margin. Agreement between methods doesn't show that they're right.", "quantities": [{"quantity": "1000 over the static permittivity normal to the film", "methods_and_checks": ["DFT in VASP at 0 K, in small ordered cells, from structures that the learned potential PET-MAD proposed. Each functional has its own relaxations. A ferroelectric cell's permittivity is that of one frozen domain. So a dopant or strain that makes it more polar can lower it here, and yet raise it at room temperature, by bringing the Curie point nearer. No such permittivity has a check against measurements. Of the checks against measurements that bear on such cells, r²SCAN+rVV10 passed 2 and missed 1, as the members' records say."], "members": [{"member": "−2%", "r²SCAN+rVV10": 36.5, "PBEsol": 34.9, "LDA": 37.0}, {"member": "0%", "r²SCAN+rVV10": 33.4, "PBEsol": 31.2, "LDA": 33.0}, {"member": "+2%", "r²SCAN+rVV10": 32.2, "PBEsol": 30.5, "LDA": 31.8}], "agreement": {"margin": 0.5, "all methods": {"on_each_member's_sign": {"agree": 3, "disagree": 0}, "on_each_pair's_order": {"agree": 3, "disagree": 0}}, "PBEsol against r²SCAN+rVV10": {"on_each_member's_sign": {"agree": 3, "disagree": 0}, "on_each_pair's_order": {"agree": 3, "disagree": 0}, "mean_difference": -1.83, "mean_absolute_difference_as_percent_of_the_mean_size": 5.4, "mean_absolute_difference_in_changes_between_members_as_percent_of_their_mean_size": 14.0}, "LDA against r²SCAN+rVV10": {"on_each_member's_sign": {"agree": 3, "disagree": 0}, "on_each_pair's_order": {"agree": 3, "disagree": 0}, "mean_difference": -0.1, "mean_absolute_difference_as_percent_of_the_mean_size": 1.3, "mean_absolute_difference_in_changes_between_members_as_percent_of_their_mean_size": 20.9}}}, {"quantity": "1000 over the mean static permittivity", "methods_and_checks": ["DFT in VASP at 0 K, in small ordered cells, from structures that the learned potential PET-MAD proposed. Each functional has its own relaxations. A ferroelectric cell's permittivity is that of one frozen domain. So a dopant or strain that makes it more polar can lower it here, and yet raise it at room temperature, by bringing the Curie point nearer. No such permittivity has a check against measurements. Of the checks against measurements that bear on such cells, r²SCAN+rVV10 passed 2 and missed 1, as the members' records say."], "members": [{"member": "−2%", "r²SCAN+rVV10": 37.0, "PBEsol": 34.5, "LDA": 36.6}, {"member": "0%", "r²SCAN+rVV10": 33.4, "PBEsol": 31.5, "LDA": 33.3}, {"member": "+2%", "r²SCAN+rVV10": 31.8, "PBEsol": 29.9, "LDA": 31.5}], "agreement": {"margin": 0.5, "all methods": {"on_each_member's_sign": {"agree": 3, "disagree": 0}, "on_each_pair's_order": {"agree": 3, "disagree": 0}}, "PBEsol against r²SCAN+rVV10": {"on_each_member's_sign": {"agree": 3, "disagree": 0}, "on_each_pair's_order": {"agree": 3, "disagree": 0}, "mean_difference": -2.1, "mean_absolute_difference_as_percent_of_the_mean_size": 6.2, "mean_absolute_difference_in_changes_between_members_as_percent_of_their_mean_size": 11.5}, "LDA against r²SCAN+rVV10": {"on_each_member's_sign": {"agree": 3, "disagree": 0}, "on_each_pair's_order": {"agree": 3, "disagree": 0}, "mean_difference": -0.267, "mean_absolute_difference_as_percent_of_the_mean_size": 0.8, "mean_absolute_difference_in_changes_between_members_as_percent_of_their_mean_size": 5.8}}}, {"quantity": "the permittivity between fields of ±1 MV/cm normal to the film", "methods_and_checks": ["DFT in VASP at 0 K, in small ordered cells, from structures that the learned potential PET-MAD proposed. Each functional has its own relaxations. For such cells it has no check against measurements."], "members": [{"member": "−2%", "r²SCAN+rVV10": 27.3, "PBEsol": 28.7, "LDA": 27.2}, {"member": "0%", "r²SCAN+rVV10": 29.9, "PBEsol": 32.4, "LDA": 30.3}, {"member": "+2%", "r²SCAN+rVV10": 30.9, "PBEsol": 32.8, "LDA": 31.5}], "agreement": {"margin": 0.9, "all methods": {"on_each_member's_sign": {"agree": 3, "disagree": 0}, "on_each_pair's_order": {"agree": 2, "disagree": 0, "too_close_to_tell": 1}}, "PBEsol against r²SCAN+rVV10": {"on_each_member's_sign": {"agree": 3, "disagree": 0}, "on_each_pair's_order": {"agree": 2, "disagree": 0, "too_close_to_tell": 1}, "mean_difference": 1.93, "mean_absolute_difference_as_percent_of_the_mean_size": 6.6, "mean_absolute_difference_in_changes_between_members_as_percent_of_their_mean_size": 30.6}, "LDA against r²SCAN+rVV10": {"on_each_member's_sign": {"agree": 3, "disagree": 0}, "on_each_pair's_order": {"agree": 3, "disagree": 0}, "mean_difference": 0.3, "mean_absolute_difference_as_percent_of_the_mean_size": 1.2, "mean_absolute_difference_in_changes_between_members_as_percent_of_their_mean_size": 19.4}}}, {"quantity": "the gap, in eV", "methods_and_checks": ["DFT in VASP at 0 K, in small ordered cells, from structures that the learned potential PET-MAD proposed. Each functional has its own relaxations, but for the hybrids and any G₀W₀, which are on the r²SCAN+rVV10 structures. Of the checks against measurements that bear on such cells, HSE06 passed 1 and missed none, as the members' records say."], "members": [{"member": "−2%", "r²SCAN+rVV10": 4.49, "PBEsol": 3.89, "LDA": 3.86, "HSE06": 5.86, "dielectric-dependent hybrid": 6.05}, {"member": "0%", "r²SCAN+rVV10": 4.47, "PBEsol": 3.9, "LDA": 3.86, "HSE06": 5.84, "dielectric-dependent hybrid": 6.03}, {"member": "+2%", "r²SCAN+rVV10": 4.54, "PBEsol": 3.96, "LDA": 3.92, "HSE06": 5.93, "dielectric-dependent hybrid": 6.11}], "agreement": {"margin": 0.02, "all methods": {"on_each_member's_sign": {"agree": 3, "disagree": 0}, "on_each_pair's_order": {"agree": 2, "disagree": 0, "too_close_to_tell": 1}}, "PBEsol against r²SCAN+rVV10": {"on_each_member's_sign": {"agree": 3, "disagree": 0}, "on_each_pair's_order": {"agree": 2, "disagree": 0, "too_close_to_tell": 1}, "mean_difference": -0.583, "mean_absolute_difference_as_percent_of_the_mean_size": 13.0, "mean_absolute_difference_in_changes_between_members_as_percent_of_their_mean_size": 42.9}, "LDA against r²SCAN+rVV10": {"on_each_member's_sign": {"agree": 3, "disagree": 0}, "on_each_pair's_order": {"agree": 2, "disagree": 0, "too_close_to_tell": 1}, "mean_difference": -0.62, "mean_absolute_difference_as_percent_of_the_mean_size": 13.8, "mean_absolute_difference_in_changes_between_members_as_percent_of_their_mean_size": 28.6}, "HSE06 against r²SCAN+rVV10": {"on_each_member's_sign": {"agree": 3, "disagree": 0}, "on_each_pair's_order": {"agree": 2, "disagree": 0, "too_close_to_tell": 1}, "mean_difference": 1.38, "mean_absolute_difference_as_percent_of_the_mean_size": 30.6, "mean_absolute_difference_in_changes_between_members_as_percent_of_their_mean_size": 28.6}, "dielectric-dependent hybrid against r²SCAN+rVV10": {"on_each_member's_sign": {"agree": 3, "disagree": 0}, "on_each_pair's_order": {"agree": 2, "disagree": 0, "too_close_to_tell": 1}, "mean_difference": 1.56, "mean_absolute_difference_as_percent_of_the_mean_size": 34.7, "mean_absolute_difference_in_changes_between_members_as_percent_of_their_mean_size": 14.3}}}]}